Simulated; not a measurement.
{"formula": "KMgP", "space_group": "P4/nmm", "property": "elastic stiffness", "method": {"name": "r²SCAN, from the stresses under strains of about 1% with the atoms relaxed, at 0 K", "program": "dft", "known_error": "In our tests of r²SCAN on semiconductors and insulators without moments, the bulk modulus was typically 6% from the measured one (167 crystals), and the shear modulus 4%, mostly too high (57)."}, "notes": ["The constants are the independent ones, in Voigt's notation, with x along a and y in the plane of a and b.", "The first three moduli are a polycrystal's, as Hill's means of Reuss's and Voigt's bounds, and they give the sound speeds and the Debye temperature. The hydrostatic bulk modulus is a single crystal's, in the limit of zero pressure. The minimum conductivity is Cahill's estimate of what vibrations alone would carry in the same solid fully disordered, at high temperature, and isn't the crystal's.", "An elastically stable crystal can still have unstable vibrations.", "The remaining notes are on the crystal's structure and ground state.", "The gap in r²SCAN is typically 20 to 30% too narrow, by our tests."], "structure": {"origin_choice": 2, "cell": {"a": 4.448, "c": 7.562}, "sites": [["K", "2c", 0.25, 0.25, 0.3602], ["Mg", "2a", 0.75, 0.25, 0], ["P", "2c", 0.25, 0.25, 0.8151]], "relaxed_in": "r²SCAN", "starting_structure": "a calculated one from the Materials Project"}, "values": {"bulk_modulus_GPa": 33.3, "shear_modulus_GPa": 22.1, "young_modulus_GPa": 54.3, "poisson_ratio": 0.23, "elastically_stable": true, "elastic_constants_GPa": {"C11": 81.7, "C12": 8.8, "C13": 18.8, "C33": 48.7, "C44": 15.0, "C66": 33.8}, "density_g_per_cm3": 2.09, "hydrostatic_bulk_modulus_GPa": 32.8, "bulk_modulus_bounds_GPa": [32.8, 33.9], "shear_modulus_bounds_GPa": [20.4, 23.8], "universal_anisotropy_index": 0.86, "bulk_over_shear_modulus": 1.51, "young_moduli_along_x_y_z_GPa": [74.4, 74.4, 40.9], "linear_compressibilities_along_x_y_z_per_TPa": [8.08, 8.08, 14.3], "longitudinal_sound_speed_km_per_s": 5.48, "transverse_sound_speed_km_per_s": 3.25, "mean_sound_speed_km_per_s": 3.6, "debye_temperature_K": 367, "minimum_lattice_thermal_conductivity_W_per_m_K": 0.78}, "ground_state": {"method": "r²SCAN", "program": "dft", "energy_above_hull_meV_per_atom": 0, "magnetic_order": "none"}, "run_times": {"this_property": ["r²SCAN relaxation in a fixed cell for the elastic constants, 5 runs (6 atoms, 128 k-points): from 5 s (2 steps) to 38 s (4 steps) on 4 vCPUs, summing to 2.0 min."]}}